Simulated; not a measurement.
{"formula": "LaCuTeS", "space_group": "P2_1/c", "property": "infrared spectrum", "method": {"name": "r²SCAN, from the harmonic vibrations at Γ and the Born charges", "program": "dft", "known_error": "In our tests of r²SCAN on 200 measured infrared and Raman lines of 41 crystals, half of the frequencies were within 1.6% and nine in ten within 7%, soft ones worst, but no intensity was compared with a measurement."}, "notes": ["By symmetry, the optical modes are 12Ag + 12Bg, seen in Raman spectra alone; and 11Au + 10Bu, seen in infrared spectra alone.", "Only a few kinds of bond are examined in naming a mode's motion, so it may also stretch others.", "The lines are at their harmonic, transverse frequencies. Stability away from Γ wasn't calculated. Intensities are areas, averaged over directions and for a mole of the formula as it's written. A relative one has the largest as 100, and is null where symmetry forbids the line. Brackets give the direction of the field that is absorbed. Only the main shares of the kinetic energy are given.", "The values leave out spin–orbit coupling.", "The remaining notes are on the crystal's structure and ground state.", "r²SCAN puts Cu's and Ag's filled d levels too high, so such a compound's gap is typically 0.6 to 1.1 eV too narrow, and can close.", "With spin–orbit coupling a gap in r²SCAN is usually too narrow, so it needn't be nearer the real one than the gap without."], "structure": {"cell": {"a": 6.514, "b": 7.792, "c": 7.512, "beta": 94.69}, "sites": [["La", "4e", 0.1428, 0.0292, 0.2765], ["Cu", "4e", 0.4289, 0.6541, 0.4564], ["Te", "4e", 0.3805, 0.1088, 0.7228], ["S", "4e", 0.0948, 0.7277, 0.4999]], "relaxed_in": "r²SCAN", "starting_structure": "a measured one from the Crystallography Open Database"}, "values": {"infrared_active_lines": 21, "strongest_line_cm-1": 211, "its_intensity_km_per_mol": 342, "total_intensity_km_per_mol": 1383, "highest_polar_longitudinal_frequency_cm-1": 291, "lines": [{"frequency_cm-1": 60, "symmetry": "Bu (⊥ b)", "relative_intensity": 17, "raman_active": false, "kinetic_energy": "La 48%, Te 34%"}, {"frequency_cm-1": 62, "symmetry": "Au (∥ b)", "relative_intensity": 0, "raman_active": false, "kinetic_energy": "Cu 48%, Te 38%"}, {"frequency_cm-1": 63, "symmetry": "Ag", "relative_intensity": null, "raman_active": true, "kinetic_energy": "Cu 48%, Te 45%"}, {"frequency_cm-1": 65, "symmetry": "Bg", "relative_intensity": null, "raman_active": true, "kinetic_energy": "La 59%, Te 35%"}, {"frequency_cm-1": 75, "symmetry": "Ag", "relative_intensity": null, "raman_active": true, "kinetic_energy": "Te 49%, La 42%"}, {"frequency_cm-1": 75, "symmetry": "Au (∥ b)", "relative_intensity": 0, "raman_active": false, "kinetic_energy": "La 69%, Te 18%"}, {"frequency_cm-1": 83, "symmetry": "Ag", "relative_intensity": null, "raman_active": true, "kinetic_energy": "Te 57%, Cu 29%"}, {"frequency_cm-1": 84, "symmetry": "Au (∥ b)", "relative_intensity": 2, "raman_active": false, "kinetic_energy": "La 82%"}, {"frequency_cm-1": 85, "symmetry": "Bg", "relative_intensity": null, "raman_active": true, "kinetic_energy": "Te 51%, Cu 45%"}, {"frequency_cm-1": 86, "symmetry": "Bu (⊥ b)", "relative_intensity": 4, "raman_active": false, "kinetic_energy": "Cu 78%", "motion": "shifts CuS groups"}, {"frequency_cm-1": 90, "symmetry": "Ag", "relative_intensity": null, "raman_active": true, "kinetic_energy": "La 84%"}, {"frequency_cm-1": 94, "symmetry": "Au (∥ b)", "relative_intensity": 4, "raman_active": false, "kinetic_energy": "La 48%, Te 27%, Cu 24%"}, {"frequency_cm-1": 95, "symmetry": "Bu (⊥ b)", "relative_intensity": 16, "raman_active": false, "kinetic_energy": "Cu 40%, Te 36%, La 23%"}, {"frequency_cm-1": 97, "symmetry": "Bg", "relative_intensity": null, "raman_active": true, "kinetic_energy": "La 56%, Cu 30%"}, {"frequency_cm-1": 99, "symmetry": "Ag", "relative_intensity": null, "raman_active": true, "kinetic_energy": "La 55%, Cu 33%"}, {"frequency_cm-1": 101, "symmetry": "Bg", "relative_intensity": null, "raman_active": true, "kinetic_energy": "Cu 55%, Te 29%"}, {"frequency_cm-1": 102, "symmetry": "Au (∥ b)", "relative_intensity": 1, "raman_active": false, "kinetic_energy": "Cu 75%", "motion": "shifts CuS groups"}, {"frequency_cm-1": 109, "symmetry": "Bg", "relative_intensity": null, "raman_active": true, "kinetic_energy": "Cu 48%, La 45%"}, {"frequency_cm-1": 111, "symmetry": "Ag", "relative_intensity": null, "raman_active": true, "kinetic_energy": "La 46%, Cu 41%", "motion": "stretches Cu–Te"}, {"frequency_cm-1": 114, "symmetry": "Au (∥ b)", "relative_intensity": 5, "raman_active": false, "kinetic_energy": "Te 66%, La 15%, Cu 15%"}, {"frequency_cm-1": 118, "symmetry": "Bu (⊥ b)", "relative_intensity": 36, "raman_active": false, "kinetic_energy": "Te 47%, La 31%, Cu 20%"}, {"frequency_cm-1": 120, "symmetry": "Bg", "relative_intensity": null, "raman_active": true, "kinetic_energy": "Te 48%, La 40%"}, {"frequency_cm-1": 124, "symmetry": "Ag", "relative_intensity": null, "raman_active": true, "kinetic_energy": "Te 44%, La 33%, Cu 21%"}, {"frequency_cm-1": 129, "symmetry": "Au (∥ b)", "relative_intensity": 21, "raman_active": false, "kinetic_energy": "Te 46%, Cu 44%", "motion": "stretches Cu–Te"}, {"frequency_cm-1": 132, "symmetry": "Ag", "relative_intensity": null, "raman_active": true, "kinetic_energy": "Te 42%, Cu 41%", "motion": "stretches Cu–Te"}, {"frequency_cm-1": 136, "symmetry": "Bu (⊥ b)", "relative_intensity": 6, "raman_active": false, "kinetic_energy": "Cu 54%, Te 43%", "motion": "stretches Cu–Te"}, {"frequency_cm-1": 144, "symmetry": "Bg", "relative_intensity": null, "raman_active": true, "kinetic_energy": "La 61%, Te 31%"}, {"frequency_cm-1": 148, "symmetry": "Bg", "relative_intensity": null, "raman_active": true, "kinetic_energy": "Cu 56%, Te 34%", "motion": "stretches Cu–Te"}, {"frequency_cm-1": 150, "symmetry": "Au (∥ b)", "relative_intensity": 2, "raman_active": false, "kinetic_energy": "Cu 51%, Te 48%", "motion": "stretches Cu–Te"}, {"frequency_cm-1": 151, "symmetry": "Bg", "relative_intensity": null, "raman_active": true, "kinetic_energy": "Te 55%, Cu 32%", "motion": "stretches Cu–Te"}, {"frequency_cm-1": 152, "symmetry": "Bu (⊥ b)", "relative_intensity": 20, "raman_active": false, "kinetic_energy": "Te 50%, Cu 31%, La 17%", "motion": "stretches Cu–Te"}, {"frequency_cm-1": 154, "symmetry": "Ag", "relative_intensity": null, "raman_active": true, "kinetic_energy": "Cu 58%, Te 40%", "motion": "stretches Cu–Te"}, {"frequency_cm-1": 156, "symmetry": "Bu (⊥ b)", "relative_intensity": 1, "raman_active": false, "kinetic_energy": "La 74%, Cu 15%"}, {"frequency_cm-1": 203, "symmetry": "Ag", "relative_intensity": null, "raman_active": true, "kinetic_energy": "S 95%", "motion": "turns CuS groups"}, {"frequency_cm-1": 204, "symmetry": "Bu (⊥ b)", "relative_intensity": 35, "raman_active": false, "kinetic_energy": "S 88%", "motion": "turns CuS groups"}, {"frequency_cm-1": 211, "symmetry": "Au (∥ b)", "relative_intensity": 100, "raman_active": false, "kinetic_energy": "S 87%", "motion": "turns CuS groups"}, {"frequency_cm-1": 224, "symmetry": "Bu (⊥ b)", "relative_intensity": 60, "raman_active": false, "kinetic_energy": "S 92%", "motion": "turns CuS groups"}, {"frequency_cm-1": 233, "symmetry": "Bg", "relative_intensity": null, "raman_active": true, "kinetic_energy": "S 94%", "motion": "turns CuS groups"}, {"frequency_cm-1": 239, "symmetry": "Ag", "relative_intensity": null, "raman_active": true, "kinetic_energy": "S 94%", "motion": "turns CuS groups"}, {"frequency_cm-1": 260, "symmetry": "Bg", "relative_intensity": null, "raman_active": true, "kinetic_energy": "S 91%"}, {"frequency_cm-1": 268, "symmetry": "Ag", "relative_intensity": null, "raman_active": true, "kinetic_energy": "S 86%", "motion": "stretches Cu–S"}, {"frequency_cm-1": 269, "symmetry": "Au (∥ b)", "relative_intensity": 11, "raman_active": false, "kinetic_energy": "S 87%", "motion": "stretches Cu–S"}, {"frequency_cm-1": 272, "symmetry": "Bu (⊥ b)", "relative_intensity": 46, "raman_active": false, "kinetic_energy": "S 86%", "motion": "stretches Cu–S"}, {"frequency_cm-1": 275, "symmetry": "Au (∥ b)", "relative_intensity": 18, "raman_active": false, "kinetic_energy": "S 98%", "motion": "turns CuS groups"}, {"frequency_cm-1": 279, "symmetry": "Bg", "relative_intensity": null, "raman_active": true, "kinetic_energy": "S 94%"}]}, "ground_state": {"method": "r²SCAN", "program": "dft", "energy_above_hull_meV_per_atom": 0, "magnetic_order": "none"}, "notes_on_the_results": {"notes": ["The Born charges, as means over directions and each element's atoms, are 4.59 for La, 0.70 for Cu, −2.42 for Te and −2.87 for S. A line's dipole needn't follow from the mean Born charges, since their principal values run from 0.31 to 1.08 for Cu and from −3.50 to −2.39 for S."]}, "run_times": {"this_property": ["r²SCAN DFPT Γ-point phonons, permittivity and Born charges with their ground state (16 atoms, 112 k-points, further k-points of its own for the field's response): 10 min on 16 vCPUs (AMD EPYC)."]}}